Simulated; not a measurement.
{"series": "A free film of a compound in the phase tetragonal (P4₂/nmc) with (112) faces, 8 layers of cations thick, at its crystal's own lattice, with 3 × (HCl taken up) on each face of the cell", "what_changes": "the compound", "about": "These values are gathered from the members' own records, and the series may have further members that aren't given here. A pair of members is compared in the methods that have both. The methods disagree on it if two put it in opposite orders, each by more than any stated margin, and it's otherwise too close to tell if one is within that margin. Signs are counted likewise. A percentage is null where the mean size is within the margin. Agreement between methods doesn't show that they're right.", "quantities": [{"quantity": "the mean surface energy of its two faces, against free HCl at 0 K, in J/m²", "methods_and_checks": ["Single points, in VASP unless another code is named, on r²SCAN+rVV10 structures that the learned potential PET-MAD searched, at 0 K with static nuclei. One-shot HSE06 is HSE06's energy and levels on r²SCAN+rVV10's orbitals, without self-consistency. It hasn't been checked against measurements. A search with twice the effort, from another seed, found a lower form, by over 0.02 J/m², in 3 of 34 films with an ending or moved ions that keep their phase. The largest gain was 0.09 J/m², or 8% of their mean surface energy. The records give the forms so found, but a film with no such start may have missed as much."], "members": [{"member": "HfO2", "note": "A film that we count as having left this phase is 0.26 J/m² lower in r²SCAN+rVV10. Any faces with which it leaves its phase are passed over, so its faces needn't be those that it has at other thicknesses. The bare film that its change counts from is only metastable, 0.30 J/m² over one that has left the phase, in r²SCAN+rVV10.", "r²SCAN+rVV10": -0.282, "r²SCAN": -0.266, "PBEsol": -0.352, "LDA": -0.626, "one-shot HSE06": -0.197}, {"member": "ZrO2", "note": "A film that we count as having left this phase is 0.04 J/m² lower in r²SCAN+rVV10. The bare film that its change counts from is only metastable, 0.11 J/m² over one that has left the phase, in r²SCAN+rVV10.", "r²SCAN+rVV10": -0.406, "r²SCAN": -0.393, "PBEsol": -0.434, "LDA": -0.669, "one-shot HSE06": -0.315}, {"member": "Hf0.5Zr0.5O2", "note": "A film that we count as having left this phase is 0.20 J/m² lower in r²SCAN+rVV10. Any faces with which it leaves its phase are passed over, so its faces needn't be those that it has at other thicknesses.", "r²SCAN+rVV10": -0.318, "r²SCAN": -0.301, "PBEsol": -0.372, "LDA": -0.638, "one-shot HSE06": -0.225}], "agreement": {"margin": 0.02, "all methods": {"on_each_member's_sign": {"agree": 3, "disagree": 0}, "on_each_pair's_order": {"agree": 2, "disagree": 0, "too_close_to_tell": 1}}, "r²SCAN against r²SCAN+rVV10": {"on_each_member's_sign": {"agree": 3, "disagree": 0}, "on_each_pair's_order": {"agree": 3, "disagree": 0}, "mean_difference": 0.0153, "mean_absolute_difference_as_percent_of_the_mean_size": 4.6, "mean_absolute_difference_in_changes_between_members_as_percent_of_their_mean_size": 3.2}, "PBEsol against r²SCAN+rVV10": {"on_each_member's_sign": {"agree": 3, "disagree": 0}, "on_each_pair's_order": {"agree": 2, "disagree": 0, "too_close_to_tell": 1}, "mean_difference": -0.0507, "mean_absolute_difference_as_percent_of_the_mean_size": 15.1, "mean_absolute_difference_in_changes_between_members_as_percent_of_their_mean_size": 33.9}, "LDA against r²SCAN+rVV10": {"on_each_member's_sign": {"agree": 3, "disagree": 0}, "on_each_pair's_order": {"agree": 2, "disagree": 0, "too_close_to_tell": 1}, "mean_difference": -0.309, "mean_absolute_difference_as_percent_of_the_mean_size": 92.1, "mean_absolute_difference_in_changes_between_members_as_percent_of_their_mean_size": 65.3}, "one-shot HSE06 against r²SCAN+rVV10": {"on_each_member's_sign": {"agree": 3, "disagree": 0}, "on_each_pair's_order": {"agree": 3, "disagree": 0}, "mean_difference": 0.0897, "mean_absolute_difference_as_percent_of_the_mean_size": 26.7, "mean_absolute_difference_in_changes_between_members_as_percent_of_their_mean_size": 6.5}}}, {"quantity": "the film's energy over the compound's usual crystal, against free HCl at 0 K, in meV per cation", "methods_and_checks": ["Single points, in VASP unless another code is named, on r²SCAN+rVV10 structures that the learned potential PET-MAD searched, at 0 K with static nuclei. One-shot HSE06 is HSE06's energy and levels on r²SCAN+rVV10's orbitals, without self-consistency. It hasn't been checked against measurements. A search with twice the effort, from another seed, found a lower form, by over 0.02 J/m², in 3 of 34 films with an ending or moved ions that keep their phase. The largest gain was 0.09 J/m², or 8% of their mean surface energy. The records give the forms so found, but a film with no such start may have missed as much."], "members": [{"member": "HfO2", "note": "A film that we count as having left this phase is 0.26 J/m² lower in r²SCAN+rVV10. Any faces with which it leaves its phase are passed over, so its faces needn't be those that it has at other thicknesses. The bare film that its change counts from is only metastable, 0.30 J/m² over one that has left the phase, in r²SCAN+rVV10.", "r²SCAN+rVV10": 47.7, "r²SCAN": 72.0, "PBEsol": 34.8, "LDA": -63.0, "one-shot HSE06": 99.5}, {"member": "ZrO2", "note": "A film that we count as having left this phase is 0.04 J/m² lower in r²SCAN+rVV10. The bare film that its change counts from is only metastable, 0.11 J/m² over one that has left the phase, in r²SCAN+rVV10.", "r²SCAN+rVV10": -56.2, "r²SCAN": -33.5, "PBEsol": -46.6, "LDA": -138.4, "one-shot HSE06": 5.7}, {"member": "Hf0.5Zr0.5O2", "note": "A film that we count as having left this phase is 0.20 J/m² lower in r²SCAN+rVV10. Any faces with which it leaves its phase are passed over, so its faces needn't be those that it has at other thicknesses.", "r²SCAN+rVV10": 3.9, "r²SCAN": 28.1, "PBEsol": 0.3, "LDA": -97.9, "one-shot HSE06": 61.6}], "agreement": {"margin": 3.0, "all methods": {"on_each_member's_sign": {"agree": 0, "disagree": 3}, "on_each_pair's_order": {"agree": 3, "disagree": 0}}, "r²SCAN against r²SCAN+rVV10": {"on_each_member's_sign": {"agree": 3, "disagree": 0}, "on_each_pair's_order": {"agree": 3, "disagree": 0}, "mean_difference": 23.7, "mean_absolute_difference_as_percent_of_the_mean_size": 66.0, "mean_absolute_difference_in_changes_between_members_as_percent_of_their_mean_size": 1.5}, "PBEsol against r²SCAN+rVV10": {"on_each_member's_sign": {"agree": 2, "disagree": 0, "too_close_to_tell": 1}, "on_each_pair's_order": {"agree": 3, "disagree": 0}, "mean_difference": -2.3, "mean_absolute_difference_as_percent_of_the_mean_size": 24.2, "mean_absolute_difference_in_changes_between_members_as_percent_of_their_mean_size": 21.7}, "LDA against r²SCAN+rVV10": {"on_each_member's_sign": {"agree": 1, "disagree": 2}, "on_each_pair's_order": {"agree": 3, "disagree": 0}, "mean_difference": -98.2, "mean_absolute_difference_as_percent_of_the_mean_size": 273.4, "mean_absolute_difference_in_changes_between_members_as_percent_of_their_mean_size": 27.4}, "one-shot HSE06 against r²SCAN+rVV10": {"on_each_member's_sign": {"agree": 2, "disagree": 1}, "on_each_pair's_order": {"agree": 3, "disagree": 0}, "mean_difference": 57.1, "mean_absolute_difference_as_percent_of_the_mean_size": 159.0, "mean_absolute_difference_in_changes_between_members_as_percent_of_their_mean_size": 9.7}}}, {"quantity": "the film's gap, in eV", "methods_and_checks": ["Single points, in VASP unless another code is named, on r²SCAN+rVV10 structures that the learned potential PET-MAD searched, at 0 K with static nuclei. One-shot HSE06 is HSE06's energy and levels on r²SCAN+rVV10's orbitals, without self-consistency. The crystals' ionisation energies in HSE06, one-shot or self-consistent, against 9 from photoemission on oxides and GaN: 7% off on average (our mark is 10%), and 3 are too large in size; the changes between them are 71% off (mark 50%), and 24 of 27 go the right way. This missed our marks. A search with twice the effort, from another seed, found a lower form, by over 0.02 J/m², in 3 of 34 films with an ending or moved ions that keep their phase. The largest gain was 0.09 J/m², or 8% of their mean surface energy. The records give the forms so found, but a film with no such start may have missed as much. With hydrogen on the faces, the levels depend on which of several nearly tied arrangements is lowest. In 33 of our first 94 watered films with several forms, those within 0.1 eV of each other differed by over 0.5 eV in the vacuum's step, and by up to 1.9 eV, or 30% of an ionisation energy. One-shot gaps are wider than self-consistent ones by 10% in TiO2, 32% in CeO2, and within 5% of them in our other compounds that had both."], "members": [{"member": "HfO2", "note": "A film that we count as having left this phase is 0.26 J/m² lower in r²SCAN+rVV10. Any faces with which it leaves its phase are passed over, so its faces needn't be those that it has at other thicknesses. The bare film that its change counts from is only metastable, 0.30 J/m² over one that has left the phase, in r²SCAN+rVV10.", "r²SCAN+rVV10": 4.07, "one-shot HSE06": 5.22}, {"member": "ZrO2", "note": "A film that we count as having left this phase is 0.04 J/m² lower in r²SCAN+rVV10. The bare film that its change counts from is only metastable, 0.11 J/m² over one that has left the phase, in r²SCAN+rVV10.", "r²SCAN+rVV10": 4.1, "one-shot HSE06": 5.19}, {"member": "Hf0.5Zr0.5O2", "note": "A film that we count as having left this phase is 0.20 J/m² lower in r²SCAN+rVV10. Any faces with which it leaves its phase are passed over, so its faces needn't be those that it has at other thicknesses.", "r²SCAN+rVV10": 3.73, "one-shot HSE06": 4.87}], "agreement": {"margin": 0.05, "one-shot HSE06 against r²SCAN+rVV10": {"on_each_member's_sign": {"agree": 3, "disagree": 0}, "on_each_pair's_order": {"agree": 2, "disagree": 0, "too_close_to_tell": 1}, "mean_difference": 1.13, "mean_absolute_difference_as_percent_of_the_mean_size": 28.4, "mean_absolute_difference_in_changes_between_members_as_percent_of_their_mean_size": 16.2}}}, {"quantity": "the crystal's ionisation energy through the film's faces, as their mean, in eV", "methods_and_checks": ["Single points, in VASP unless another code is named, on r²SCAN+rVV10 structures that the learned potential PET-MAD searched, at 0 K with static nuclei. One-shot HSE06 is HSE06's energy and levels on r²SCAN+rVV10's orbitals, without self-consistency. The crystals' ionisation energies in HSE06, one-shot or self-consistent, against 9 from photoemission on oxides and GaN: 7% off on average (our mark is 10%), and 3 are too large in size; the changes between them are 71% off (mark 50%), and 24 of 27 go the right way. This missed our marks. A search with twice the effort, from another seed, found a lower form, by over 0.02 J/m², in 3 of 34 films with an ending or moved ions that keep their phase. The largest gain was 0.09 J/m², or 8% of their mean surface energy. The records give the forms so found, but a film with no such start may have missed as much. With hydrogen on the faces, the levels depend on which of several nearly tied arrangements is lowest. In 33 of our first 94 watered films with several forms, those within 0.1 eV of each other differed by over 0.5 eV in the vacuum's step, and by up to 1.9 eV, or 30% of an ionisation energy. One-shot gaps are wider than self-consistent ones by 10% in TiO2, 32% in CeO2, and within 5% of them in our other compounds that had both."], "members": [{"member": "HfO2", "note": "A film that we count as having left this phase is 0.26 J/m² lower in r²SCAN+rVV10. Any faces with which it leaves its phase are passed over, so its faces needn't be those that it has at other thicknesses. The bare film that its change counts from is only metastable, 0.30 J/m² over one that has left the phase, in r²SCAN+rVV10.", "r²SCAN+rVV10": 8.91, "one-shot HSE06": 9.62}, {"member": "ZrO2", "note": "A film that we count as having left this phase is 0.04 J/m² lower in r²SCAN+rVV10. The bare film that its change counts from is only metastable, 0.11 J/m² over one that has left the phase, in r²SCAN+rVV10.", "r²SCAN+rVV10": 8.79, "one-shot HSE06": 9.51}, {"member": "Hf0.5Zr0.5O2", "note": "A film that we count as having left this phase is 0.20 J/m² lower in r²SCAN+rVV10. Any faces with which it leaves its phase are passed over, so its faces needn't be those that it has at other thicknesses.", "r²SCAN+rVV10": 8.95, "one-shot HSE06": 9.66}], "agreement": {"margin": 0.05, "one-shot HSE06 against r²SCAN+rVV10": {"on_each_member's_sign": {"agree": 3, "disagree": 0}, "on_each_pair's_order": {"agree": 2, "disagree": 0, "too_close_to_tell": 1}, "mean_difference": 0.713, "mean_absolute_difference_as_percent_of_the_mean_size": 8.0, "mean_absolute_difference_in_changes_between_members_as_percent_of_their_mean_size": 6.3}}}, {"quantity": "the energy of the change from the bare film, against free HCl at 0 K, in eV for each (HCl taken up)", "methods_and_checks": ["Single points, in VASP unless another code is named, on r²SCAN+rVV10 structures that the learned potential PET-MAD searched, at 0 K with static nuclei. One-shot HSE06 is HSE06's energy and levels on r²SCAN+rVV10's orbitals, without self-consistency. It hasn't been checked against measurements. A search with twice the effort, from another seed, found a lower form, by over 0.02 J/m², in 3 of 34 films with an ending or moved ions that keep their phase. The largest gain was 0.09 J/m², or 8% of their mean surface energy. The records give the forms so found, but a film with no such start may have missed as much."], "members": [{"member": "HfO2", "note": "A film that we count as having left this phase is 0.26 J/m² lower in r²SCAN+rVV10. Any faces with which it leaves its phase are passed over, so its faces needn't be those that it has at other thicknesses. The bare film that its change counts from is only metastable, 0.30 J/m² over one that has left the phase, in r²SCAN+rVV10.", "r²SCAN+rVV10": -1.793, "r²SCAN": -1.589, "PBEsol": -1.556, "LDA": -1.921, "one-shot HSE06": -1.43}, {"member": "ZrO2", "note": "A film that we count as having left this phase is 0.04 J/m² lower in r²SCAN+rVV10. The bare film that its change counts from is only metastable, 0.11 J/m² over one that has left the phase, in r²SCAN+rVV10.", "r²SCAN+rVV10": -1.781, "r²SCAN": -1.576, "PBEsol": -1.538, "LDA": -1.928, "one-shot HSE06": -1.422}], "agreement": {"margin": 0.03, "all methods": {"on_each_member's_sign": {"agree": 2, "disagree": 0}, "on_each_pair's_order": {"agree": 0, "disagree": 0, "too_close_to_tell": 1}}, "r²SCAN against r²SCAN+rVV10": {"on_each_member's_sign": {"agree": 2, "disagree": 0}, "on_each_pair's_order": {"agree": 0, "disagree": 0, "too_close_to_tell": 1}, "mean_difference": 0.204, "mean_absolute_difference_as_percent_of_the_mean_size": 11.4, "mean_absolute_difference_in_changes_between_members_as_percent_of_their_mean_size": null}, "PBEsol against r²SCAN+rVV10": {"on_each_member's_sign": {"agree": 2, "disagree": 0}, "on_each_pair's_order": {"agree": 0, "disagree": 0, "too_close_to_tell": 1}, "mean_difference": 0.24, "mean_absolute_difference_as_percent_of_the_mean_size": 13.4, "mean_absolute_difference_in_changes_between_members_as_percent_of_their_mean_size": null}, "LDA against r²SCAN+rVV10": {"on_each_member's_sign": {"agree": 2, "disagree": 0}, "on_each_pair's_order": {"agree": 0, "disagree": 0, "too_close_to_tell": 1}, "mean_difference": -0.138, "mean_absolute_difference_as_percent_of_the_mean_size": 7.7, "mean_absolute_difference_in_changes_between_members_as_percent_of_their_mean_size": null}, "one-shot HSE06 against r²SCAN+rVV10": {"on_each_member's_sign": {"agree": 2, "disagree": 0}, "on_each_pair's_order": {"agree": 0, "disagree": 0, "too_close_to_tell": 1}, "mean_difference": 0.361, "mean_absolute_difference_as_percent_of_the_mean_size": 20.2, "mean_absolute_difference_in_changes_between_members_as_percent_of_their_mean_size": null}}}, {"quantity": "the mean surface stress, in N/m", "methods_and_checks": ["Single points, in VASP unless another code is named, on r²SCAN+rVV10 structures that the learned potential PET-MAD searched, at 0 K with static nuclei. One-shot HSE06 is HSE06's energy and levels on r²SCAN+rVV10's orbitals, without self-consistency. It hasn't been checked against measurements. A search with twice the effort, from another seed, found a lower form, by over 0.02 J/m², in 3 of 34 films with an ending or moved ions that keep their phase. The largest gain was 0.09 J/m², or 8% of their mean surface energy. The records give the forms so found, but a film with no such start may have missed as much."], "members": [{"member": "HfO2", "note": "A film that we count as having left this phase is 0.26 J/m² lower in r²SCAN+rVV10. Any faces with which it leaves its phase are passed over, so its faces needn't be those that it has at other thicknesses. The bare film that its change counts from is only metastable, 0.30 J/m² over one that has left the phase, in r²SCAN+rVV10.", "r²SCAN+rVV10": -1.47}, {"member": "ZrO2", "note": "A film that we count as having left this phase is 0.04 J/m² lower in r²SCAN+rVV10. The bare film that its change counts from is only metastable, 0.11 J/m² over one that has left the phase, in r²SCAN+rVV10.", "r²SCAN+rVV10": -1.26}, {"member": "Hf0.5Zr0.5O2", "note": "A film that we count as having left this phase is 0.20 J/m² lower in r²SCAN+rVV10. Any faces with which it leaves its phase are passed over, so its faces needn't be those that it has at other thicknesses.", "r²SCAN+rVV10": -1.47}]}]}